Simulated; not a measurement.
{"formula": "Cu3GaAl2Se6", "space_group": "C2", "property": "point defect", "of": {"defect": "Tb on Cu's site", "site": ["Cu", "2a", 0, 0, 0]}, "method": {"name": "r²SCAN supercell at one k-point, searched from several starting structures in PBEsol, corrected for its size, and set against HSE06's band edges, with the 4f electrons of Tb held in the core, as many as Tb³⁺ has", "program": "VASP 6.6.1, with our DFT code for the band edges and the permittivity, and pydefect 0.10.1 for the correction", "known_error": "This sort of defect wasn't checked systematically, but donors' levels deeper than 0.1 eV were 0.4 eV from measured ones on average, and anion vacancies' 0.6 eV; any level at which the 4f shell of Tb gains or loses an electron is missing, and so is any charge that needs one; formation energies were 0.5 eV off for Schottky and Frenkel pairs, nearly all in halides, and a like calculation of neutral oxygen vacancies was 0.8 eV off."}, "notes": ["The 4f electrons of Tb are held in the core, so any band edge, level or trapping that they would bring is left out.", "The remaining notes are on the crystal's structure and ground state.", "r²SCAN puts Cu's and Ag's filled d levels too high, so such a compound's gap is typically 0.6 to 1.1 eV too narrow, and can close."], "caution": "Some of these results are doubtful; see the notes after them.", "values": {"host_band_gap_eV": 1.91, "stable_charges": [2, 0], "further_charges_may_be_stable": true, "transition_levels": [{"charges": "+2/0", "above_valence_band_eV": 1.43, "below_conduction_band_eV": 0.48}], "formation_energy_with_fermi_level_at_valence_band_top_eV": {"+2": 0.86, "+1": 2.38, "0": 3.72, "-1": 6.05, "-2": 8.18}, "formation_energy_with_fermi_level_in_mid_gap_eV": 2.77, "growth_for_these_energies": {"favours_the_defect": "most", "chemical_potentials_from_elements_at_0_K_eV": {"Tb": -4.11, "Cu": 0.0}, "in_equilibrium_with": ["elemental Cu", "solid CuAlSe₂ from the Materials Project", "solid GaSe from the Materials Project", "solid Tb₃AlSe₆ from Alexandria"]}, "capture_of_a_carrier": {"charge_before": 0, "captures": "hole", "zero_phonon_line_eV": 1.34, "relaxation_energy_eV": 0.51, "mean_phonon_energy_meV": 19, "huang_rhys_factor": 26.7, "classical_barrier_to_nonradiative_capture_eV": 0.34, "emission_peak_if_radiative_eV": 0.83, "emission_width_at_300_K_eV": 0.39}}, "structure": {"cell": {"a": 7.919, "b": 11.061, "c": 12.521, "beta": 108.43}, "sites": [["Cu", "2a", 0, 0, 0], ["Cu", "2b", 0, 0.2517, 0.5], ["Cu", "4c", 0.1665, 0.5008, 0.3336], ["Cu", "4c", 0.1666, 0.75, 0.8328], ["Ga", "4c", 0.1668, 0.2505, 0.8337], ["Al", "2a", 0, 0.5005, 0], ["Al", "2b", 0, 0.7507, 0.5], ["Al", "4c", 0.1669, 1.0006, 0.3334], ["Se", "4c", 0.0822, 0.6245, 0.1665], ["Se", "4c", 0.0814, 0.8758, 0.6656], ["Se", "4c", 0.0834, 0.3765, 0.6662], ["Se", "4c", 0.0845, 0.1244, 0.1669], ["Se", "4c", 0.25, 0.3762, 0.0013], ["Se", "4c", 0.2495, 0.626, 0.5011]], "relaxed_in": "r²SCAN", "starting_structure": "a guess, made by putting other elements into another crystal's structure, and relaxing or resizing it with learned potentials"}, "ground_state": {"method": "r²SCAN", "program": "our DFT code", "energy_above_hull_meV_per_atom": 1, "magnetic_order": "none"}, "notes_on_the_results": {"notes": ["Charges from +2 to −2 were calculated, in a supercell of 72 atoms whose images lie 11.1 Å apart. There, at one mean-value k-point, away from Γ, VASP relaxed 16 defect structures with PBEsol, and then, with r²SCAN, the best at each charge that the defect held. A relaxation stops, often at its first step in the second functional, once it is predicted to gain under 4 meV more in the first or 8 meV in the second, and that gain is counted. One that runs out of steps may have up to 50 meV left. The size correction (after Kumagai and Oba) uses a static permittivity of 9.6 to 10.1 by axis. Of three sites it is on the one that is lowest at a charge of +2, by 0.01 and 0.03 eV in PBEsol. Its other charges were started only there, and on another site its levels may differ. Of the four sites that Cu has, only three were calculated.", "Aligned by the mean electrostatic potential, HSE06's valence-band top lies 0.66 eV below r²SCAN's, and its conduction-band bottom 0.14 eV above r²SCAN's, whose gap is 1.12 eV with the supercell's settings. Unless it is said below, a deep level stays put while those edges move, so its depth changes by that edge's shift.", "The level (+2/0) takes more than one electron at once, but there the charge +1 lies 0.09 eV higher, so near that a negative U isn't shown. No negative state was found to be stable in the gap (though the crossing (0/−1) lies only 0.41 eV inside the conduction band).", "At a charge of +2, it has 4 Se at 2.72 Å, where Cu had 4 Se at 2.41 Å. At a charge of 0, it has 4 Se at 2.65 to 2.94 Å and 1 Ga at 2.84 Å, where Cu had 4 Se at 2.41 Å, and lies 0.6 Å off the site, and one Se atom has moved 0.7 Å away from the defect's site.", "At a charge of −2 it or the atoms near it can rearrange, but the best such structure that was found misses being stable by 0.63 eV where it comes nearest: it has 4 Se at 2.68 to 3.02 Å and 1 Ga at 2.84 Å, where Cu had 4 Se at 2.41 Å, and lies 1.1 Å off the site, and one Se atom has moved 1.0 Å away from the defect's site.", "At a charge of 0 the defect can capture a hole from the valence-band top, which frees 1.34 eV. The atoms then move, by 5.6 amu^½ Å in mass-weighted distance, and give 0.51 eV to phonons, so the emission peaks at 0.83 eV. Of that relaxation, 0.04 eV is the correction for the cell's size, mostly for the ions' polarisation beyond it. The motion and its forces are only those within the cell. By the forces that set off that motion, the phonons' mean energy is 19 meV, and so the Huang–Rhys factor is 27. That makes the band 0.23 eV wide at half its height in the cold, and 0.39 eV at 300 K. The two states' parabolas cross 0.34 eV up, which is the classical barrier to capture without light. Any error in HSE06's gap passes into these energies. This capture is at the level (+1/0), 1.34 eV above the valence-band top and 0.58 eV below the conduction-band bottom. That isn't among the levels above, since the state at a charge of +1 misses being stable by 0.09 eV where it comes nearest. In that state, with one unpaired electron and 78% of the atoms' spin on one Tb, one Ga and three Se, it has 4 Se at 2.67 to 2.94 Å and 1 Ga at 3.11 Å, where Cu had 4 Se at 2.41 Å, and lies 0.7 Å off the site. Stiff modes rule the phonons' mean energy, so the Huang–Rhys factor is a lower bound. This isn't the light of a transition within Tb's own d or f shells, which wasn't calculated. In our tests in GaN, this method's emission peaks were 0.15 to 0.9 eV too low.", "At a charge of −1, where it isn't stable, the last carriers may be the band's own, which only so small a cell holds near the defect. Only the nearest neighbours are listed, so longer bonds may be left out."]}, "run_times": {"this_property": ["Our DFT code, r²SCAN single point (24 atoms, 24 k-points): 23 s on 4 vCPUs (AMD EPYC).", "Our DFT code, HSE06 single point with band energies (24 atoms, 45 k-points, bands at 1 k-point): 8.0 min on 32 vCPUs (AMD EPYC).", "Our DFT code, r²SCAN single point with band energies (24 atoms, 45 k-points, bands at 4 k-points): 18 s on 16 vCPUs (AMD EPYC).", "Our DFT code, r²SCAN DFPT Γ-point phonons, permittivity and Born charges with their ground state (24 atoms, 45 k-points, 192-point k-mesh for the density and further k-points of its own for the field's response): 12 min on 16 vCPUs (AMD EPYC).", "pydefect, finite-size charge corrections, 21 runs: 2 to 5 s each on 4 vCPUs (AMD EPYC), summing to 63 s.", "Its runs, timed or not, include those on the perfect crystal, and any on an element, but not those behind its hull of competing phases."]}}